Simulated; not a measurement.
{"formula": "CdP2", "space_group": "P4_32_12", "property": "point defect", "of": {"defect": "P vacancy", "site": ["P", "8b", 0.0202, 0.0231, 0.626]}, "method": {"name": "r²SCAN supercell at one k-point, searched from several starting structures in PBEsol, corrected for its size, and set against HSE06's band edges", "program": "VASP 6.6.1, with our DFT code for the band edges and the permittivity, and pydefect 0.10.1 for the correction", "known_error": "This sort of defect wasn't checked systematically, but donors' levels deeper than 0.1 eV were 0.4 eV from measured ones on average, and anion vacancies' 0.6 eV; formation energies were 0.5 eV off for Schottky and Frenkel pairs, nearly all in halides, and a like calculation of neutral oxygen vacancies was 0.8 eV off."}, "notes": ["The remaining notes are on the crystal's structure and ground state.", "The gap in r²SCAN is typically 20 to 30% too narrow, by our tests."], "caution": "Some of these results are doubtful; see the notes after them.", "structure": {"cell": {"a": 5.317, "c": 19.838}, "sites": [["Cd", "8b", 0.1264, 0.3477, 0.2016], ["P", "8b", 0.0202, 0.0231, 0.626], ["P", "8b", 0.1925, 0.7147, 0.4348]], "relaxed_in": "r²SCAN", "starting_structure": "a calculated one from the Materials Project"}, "values": {"host_band_gap_eV": 2.14, "stable_charges": [1, 0, -1], "further_charges_may_be_stable": true, "transition_levels": [{"charges": "+1/0", "above_valence_band_eV": 0.84, "below_conduction_band_eV": 1.3}, {"charges": "0/-1", "above_valence_band_eV": 1.1, "below_conduction_band_eV": 1.04}], "formation_energy_with_fermi_level_at_valence_band_top_eV": {"+1": 1.23, "0": 2.07, "-1": 3.16}, "formation_energy_with_fermi_level_in_mid_gap_eV": 2.07, "growth_for_these_energies": {"favours_the_defect": "most", "chemical_potentials_from_elements_at_0_K_eV": {"P": -0.27}, "in_equilibrium_with": ["solid Cd₃P₂ from the Materials Project"]}, "opposite_growth": {"chemical_potentials_from_elements_at_0_K_eV": {"P": -0.05}, "in_equilibrium_with": ["solid CdP₄ from the Materials Project"], "adds_to_formation_energy_eV": 0.22}, "unpaired_electrons": {"+1": 0, "0": 1, "-1": 0}, "capture_of_a_carrier": {"charge_before": -1, "captures": "hole", "zero_phonon_line_eV": 1.1, "relaxation_energy_eV": 0.24, "mean_phonon_energy_meV": 21, "huang_rhys_factor": null, "classical_barrier_to_nonradiative_capture_eV": 0.77, "emission_peak_if_radiative_eV": 0.86, "emission_width_at_300_K_eV": 0.27}}, "ground_state": {"method": "r²SCAN", "program": "our DFT code", "energy_above_hull_meV_per_atom": 0, "magnetic_order": "none"}, "notes_on_the_results": {"notes": ["Charges from +3 to −1 were calculated, in a supercell of 96 atoms whose images lie 10.6 Å apart. There, at one mean-value k-point, away from Γ, VASP relaxed 15 defect structures with PBEsol, and then, with r²SCAN, the best at each charge that the defect held. A relaxation stops, often at its first step in the second functional, once it is predicted to gain under 4 meV more in the first or 8 meV in the second, and that gain is counted. One that runs out of steps may have up to 50 meV left. The size correction (after Kumagai and Oba) uses a static permittivity of 10.4 to 10.8 by axis. Of two sites it is on the one that is lowest at a charge of +1, by 0.10 eV in PBEsol. Its other charges were started only there, and on another site its levels may differ.", "Aligned by the mean electrostatic potential, HSE06's valence-band top lies 0.28 eV below r²SCAN's, and its conduction-band bottom 0.20 eV above r²SCAN's, whose gap is 1.67 eV with the supercell's settings. Unless it is said below, a deep level stays put while those edges move, so its depth changes by that edge's shift.", "At a charge of +1, its 2 nearest P (at first 2.17 to 2.22 Å away) move about 0.5 Å inwards, and its 2 nearest Cd (at first 2.60 Å away) move about 0.45 Å outwards. At a charge of 0, with one unpaired electron and 43% of the atoms' spin on one P, its 2 nearest P (at first 2.17 to 2.22 Å away) move by 0.1 to 0.4 Å inwards, and its 2 nearest Cd (at first 2.60 Å away) move about 0.25 Å outwards. At a charge of −1, its 2 nearest P (at first 2.17 to 2.22 Å away) move about 0.2 Å inwards, and its 2 nearest Cd (at first 2.60 Å away) move by up to 0.2 Å outwards and 0.5 Å inwards.", "At a charge of −1 the defect can capture a hole from the valence-band top, which frees 1.10 eV. The atoms then move, by 8.9 amu^½ Å in mass-weighted distance, and give 0.24 eV to phonons, so the emission peaks at 0.86 eV. By the forces that set off that motion, the phonons' mean energy is 21 meV, and so the Huang–Rhys factor is 11. That makes the band 0.17 eV wide at half its height in the cold, and 0.27 eV at 300 K. The two states' parabolas cross 0.77 eV up, which is the classical barrier to capture without light. Any error in HSE06's gap passes into these energies. Stiff modes rule the phonons' mean energy, and far softer ones the atoms' motion, so that Huang–Rhys factor can't be trusted. In our tests in GaN, this method's emission peaks were 0.15 to 0.9 eV too low.", "A separate search, for the crystal's doping limits, found this defect lower, with a formation energy at the valence-band top of 7.24 eV at a charge of −3, though perhaps on another site. So a stable charge or a level may be missing or wrong here."]}, "run_times": {"this_property": ["Our DFT code, r²SCAN single point (24 atoms, 18 k-points): 18 s on 4 vCPUs (AMD EPYC).", "Our DFT code, HSE06 single point with band energies (24 atoms, 18 k-points, bands at 4 k-points): 2.9 min on 16 vCPUs (AMD EPYC).", "Our DFT code, r²SCAN single point with band energies (24 atoms, 36 k-points, bands at 4 k-points): 22 s on 4 vCPUs (AMD EPYC).", "Our DFT code, r²SCAN DFPT Γ-point phonons, permittivity and Born charges with their ground state (24 atoms, 32 k-points, further k-points of its own for the field's response): 2.2 min on 16 vCPUs (AMD EPYC).", "pydefect, finite-size charge corrections, 15 runs: 2 to 4 s each on 4 vCPUs, summing to 45 s.", "Its runs, timed or not, include those on the perfect crystal, and any on an element, but not those behind its hull of competing phases."]}}